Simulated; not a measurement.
{"formula": "SnGe2Se3", "space_group": "P2_1/m", "property": "refractive index and optical absorption", "method": {"name": "r²SCAN+rVV10 by independent particles, moved to HSE06's gap, without excitons, local fields, phonons or spin–orbit coupling", "program": "dft", "known_error": "In our tests on 54 crystals with direct gaps over 1.2 eV, it missed the refractive index measured below the gap by 3% on average, while Abbe numbers were about a quarter too high, and absorption near the edge was often only half the measured."}, "notes": ["Local fields would lower the index and the absorption most for light polarised perpendicular to its layers. In our tests on four layered semiconductors, that index less the one within the layers was 0.2 to 0.6 too high, so a large birefringence may be half the real one, and a small one many times too small or of the wrong sign.", "Coordinates of k are in the reciprocal axes of the conventional cell."], "caution": "The crystal's structure or ground state is in some doubt; see the notes after the results.", "values": {"refractive_index_at_long_wavelengths": 3.9, "electronic_permittivity": 15.2, "refractive_index_at_589_nm": 5.17, "refractive_index_at_589_nm_by_polarisation": {"at 22° from c": 4.56, "at 30° from a": 5.25, "along b": 5.65}, "birefringence_at_long_wavelengths": 0.261, "birefringence_at_589_nm": 1.091, "abbe_number": null, "onset_of_direct_absorption_at_1_per_μm_eV": 1.21, "onset_above_band_gap_eV": 0.41, "onset_of_direct_absorption_at_10_per_μm_eV": 1.86, "direct_absorption_at_589_nm_per_μm": 23, "efficiency_of_an_ideal_solar_cell_0.5_μm_thick_by_direct_absorption_percent": 18.9}, "structure": {"cell": {"a": 5.994, "b": 3.923, "c": 12.613, "beta": 81.78}, "sites": [["Sn", "2e", 0.0929, 0.25, 0.2585], ["Ge", "2e", 0.3339, 0.25, 0.9156], ["Ge", "2e", 0.3001, 0.25, 0.5908], ["Se", "2e", 0.5659, 0.25, 0.2195], ["Se", "2e", 0.7288, 0.25, 0.5422], ["Se", "2e", 0.9146, 0.25, 0.8932]], "relaxed_in": "r²SCAN+rVV10", "starting_structure": "a calculated one from the Alexandria database"}, "ground_state": {"method": "r²SCAN+rVV10", "program": "dft", "energy_above_hull_meV_per_atom": 42, "magnetic_order": "none"}, "notes_on_the_results": {"notes": ["Every transition is moved up by 0.23 eV, which makes the least direct gap 1.11 eV, as in HSE06. The band gap in HSE06 is 0.80 eV, and without phonons nothing is absorbed between the two.", "The transition across r²SCAN+rVV10's least direct gap, at a point near k = (0.23, 0, −0.33), is allowed: its Kane energy 2|p|²/m is 2.36 eV, as a mean over polarisations.", "Some polarisation reaches 1 per μm at 1.13 eV, and at 1.41 eV all of them do, a spread of 0.28 eV. The first polarisation lies at 23° from c and the last along b, 90° apart.", "Up to 8 eV, the mean ε₂, smoothed by 0.1 eV, has a peak of 20 at 2.9 eV.", "Light of 589 nm lies above the direct gap, so the index there is the real part of a complex one, which we haven't tested and which can change fast with the wavelength. The mean index doesn't rise from 656 nm to 486, where it is 4.94 and 4.50, so it has no Abbe number.", "Sunlight (AM1.5G) offers 54.5 mA/cm² above the band gap of 0.80 eV, of which a film 500 nm thick on a mirror, with no reflection at its front, absorbs 40.3 by direct transitions. With only the radiative loss of a perfect absorber with that gap, a film's efficiency would be 18.9%. With so indirect a gap a real film also absorbs with a phonon's help, as silicon does, and could be far more efficient.", "The onsets share the error of HSE06's gap. In our tests on 27 semiconductors to which it gave under 1 eV, HSE06 missed the measured gap by 0.2 eV on average.", "The remaining notes are on the crystal's structure and ground state.", "The crystal's relaxation moved far from the starting structure.", "At its size, the gap in r²SCAN+rVV10 is typically 20 to 40% too narrow, by our tests, and can be under half the real one."]}, "run_times": {"this_property": ["HSE06 single point with band energies (12 atoms, 70 k-points, bands at 10 k-points): 25 s on 16 vCPUs (AMD EPYC).", "r²SCAN+rVV10 single point with independent-particle optics (12 atoms, 120 k-points, 144 bands, k·p interpolation between the k-points): 36 s on 16 vCPUs (Intel Xeon).", "r²SCAN+rVV10 single point with independent-particle optics (12 atoms, 120 k-points, 1 k-point for the optics, 19 empty bands): 12 s on 16 vCPUs (AMD EPYC).", "Together these used 19 vCPU-minutes."]}}